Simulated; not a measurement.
{"formula": "Nb2AlC", "space_group": "P6_3/mmc", "property": "the elastic constants, and the bulk, shear and Young's moduli", "method": {"name": "small strains, starting from the crystal as relaxed in LAK", "program": "VASP 6.6.1", "run_in": "LAK", "as_run": ["VASP strained the relaxed crystal, in LAK."], "in_general": "The cell is strained slightly along each independent direction, its atoms are relaxed, and the elastic constants are read from the stresses, in the ground state's own method and magnetic order. The moduli are Hill's means for a dense polycrystal at 0 K. They say how a perfect crystal gives at first, and nothing of when it yields or breaks. Our DFT code, VASP or ABINIT gives the forces and stresses, and our own scripts fit the constants to them. Outside our DFT code they also relax the atoms, and they correct VASP's stress for its cutoff."}, "notes": ["VASP strained the relaxed crystal, in LAK."], "values": {"bulk_modulus_in_GPa": 181, "shear_modulus_in_GPa": 118, "Young's_modulus_in_GPa": 292}, "structure": {"cell": {"a": 3.126, "c": 14.034}, "sites": [["Nb", "4f", "1/3", "2/3", 0.5896], ["Al", "2c", "1/3", "2/3", 0.25], ["C", "2a", 0, 0, 0]], "relaxed_in": "LAK", "starting_structure": "a calculated one from the Materials Project"}, "notes_on_the_results": {"notes": ["Elastic constants in GPa (atoms relaxed under strains of about 2%, x along a and y in the plane of a and b): C₁₁ = 321, C₁₂ = 106, C₁₃ = 117, C₃₃ = 308, C₄₄ = 145.", "A polycrystal, by Hill's mean: bulk modulus 181 GPa, shear modulus 118 GPa, Young's modulus 292 GPa, Poisson's ratio 0.23."]}, "run_times": {"this_calculation": ["The learned potential PET-OMat, finite-difference Hessian to precondition DFT's relaxation, 4 runs (8 atoms): 7 to 9 s each on 4 vCPUs (AMD EPYC), summing to 32 s.", "VASP, LAK relaxation in a fixed cell for the elastic constants, 2 runs (8 atoms, 2,420 k-points, 3 steps): 7.0 to 7.1 min each on 16 vCPUs (AMD EPYC).", "VASP, LAK relaxation in a fixed cell for the elastic constants, 2 runs (8 atoms, 2,420 k-points): 24 min (3 steps) and 40 min (4 steps) on 32 vCPUs.", "Together these used 38 vCPU-hours."]}}